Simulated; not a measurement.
{"material": "amorphous Si₃₂As₂₄Se₄₄", "nominal_atomic_percent": {"As": 24.0, "Se": 44.0, "Si": 32.0}, "how_its_cells_were_made": "A learned potential (a NEP) cooled 6 melts of about 100 atoms (starting temperature 1200 K) at 0.7 K/ps, under 0.3 GPa, and another, PET-MAD, annealed them. VASP, in r²SCAN+rVV10 without spin, then relaxed each glass's atoms and volume at 0 K. The melts were cooled under a load, which was chosen to bring six trial glasses near their measured densities. So fast a quench leaves more disorder than a real glass has, and the composition may really crystallise or unmix.", "cell": "Number 2 of 6. One cell's values scatter about the glass's.", "atoms_in_the_cell": {"As": 24, "Se": 44, "Si": 32}, "structure": {"method": "A learned potential's quench, last relaxed in r²SCAN+rVV10 by our DFT code.", "cubic_cell_side_angstrom": 14.156, "positions_angstrom": {"As": [[8.1, 9.56, 0.76], [13.74, 10.55, 9.31], [2.53, 11.21, 13.0], [4.26, 0.6, 12.15], [3.05, 12.22, 6.76], [3.91, 0.82, 2.18], [3.26, 2.57, 13.26], [13.03, 10.92, 11.65], [5.15, 7.66, 13.88], [7.27, 13.31, 0.61], [3.82, 6.1, 4.63], [6.06, 8.05, 7.11], [1.86, 8.9, 12.27], [8.24, 7.09, 6.17], [7.35, 7.16, 0.74], [11.52, 6.04, 12.24], [13.65, 8.84, 12.86], [12.79, 8.28, 8.92], [11.91, 1.51, 14.01], [7.45, 9.81, 12.49], [3.16, 11.67, 10.62], [5.56, 7.38, 3.53], [4.3, 8.37, 5.36], [1.6, 13.46, 9.81]], "Se": [[11.52, 5.5, 5.54], [7.56, 4.97, 5.29], [9.46, 2.39, 7.0], [13.78, 12.68, 5.45], [0.61, 0.17, 11.87], [4.74, 2.82, 5.55], [5.16, 10.45, 1.66], [10.13, 2.93, 10.74], [11.75, 10.46, 3.09], [9.05, 7.85, 3.96], [10.22, 5.64, 8.52], [0.54, 9.36, 5.27], [13.6, 2.81, 4.79], [10.49, 8.78, 0.7], [7.22, 0.54, 4.22], [7.68, 5.79, 11.19], [8.32, 13.08, 7.76], [2.53, 0.3, 5.94], [5.61, 4.33, 1.58], [2.79, 2.83, 8.91], [11.07, 10.0, 6.45], [9.88, 10.28, 9.55], [2.0, 7.95, 1.78], [4.25, 4.47, 12.15], [5.12, 11.66, 5.68], [11.72, 13.65, 8.49], [0.96, 5.74, 6.67], [9.66, 13.54, 11.38], [1.85, 4.19, 2.6], [12.34, 5.19, 1.95], [13.0, 3.18, 8.42], [0.6, 5.21, 13.65], [6.5, 1.29, 11.65], [5.37, 5.96, 8.1], [0.78, 5.89, 10.48], [8.14, 11.18, 4.22], [9.96, 2.86, 3.42], [13.56, 12.3, 0.79], [13.89, 1.7, 1.24], [10.84, 13.79, 4.97], [2.36, 11.93, 3.06], [8.65, 2.86, 14.04], [5.15, 0.28, 8.54], [2.53, 8.49, 8.4]], "Si": [[10.09, 0.19, 7.04], [1.51, 11.44, 5.11], [3.44, 0.87, 9.95], [13.27, 4.34, 6.47], [10.74, 3.41, 8.6], [10.32, 7.97, 12.74], [12.81, 10.65, 5.11], [10.05, 1.82, 1.36], [6.9, 1.37, 13.92], [2.27, 5.77, 0.99], [9.87, 12.56, 9.33], [8.08, 7.48, 12.67], [14.14, 3.96, 1.31], [4.96, 2.26, 0.77], [4.39, 5.48, 0.03], [1.73, 9.84, 10.08], [4.65, 11.89, 3.4], [9.86, 5.21, 10.73], [3.85, 1.63, 7.26], [11.88, 4.0, 3.82], [9.43, 13.7, 1.57], [9.99, 9.87, 4.43], [0.69, 7.09, 8.54], [13.18, 7.27, 11.06], [9.72, 10.04, 11.84], [5.38, 5.0, 6.03], [4.27, 8.33, 1.8], [11.47, 13.25, 0.25], [5.82, 13.79, 2.55], [0.41, 12.29, 12.86], [10.88, 11.96, 12.48], [8.95, 13.28, 3.82]]}}, "density": {"method": "The volume that VASP's r²SCAN+rVV10 gave after the learned potential's quench.", "known_error": "It was about 4% under the measured density in 32 chalcogenide glasses and films.", "g_per_cm3": 3.61}, "thermal_conductivity": {"method": "Calculated by the harmonic theory of Allen and Feldman, in r²SCAN+rVV10 without spin, by our plane-wave PAW DFT code. That relaxed the cell's atoms again at its volume, to 0.003 eV/Å, and found its force constants by perturbation theory, at 300 eV and Γ. They were interpolated to 4×4×4 wavevectors, with the long-ranged forces of the Born charges. A mode's diffusivity sums its couplings to the others by the heat flux, and we gave that sum's delta function a Gaussian's standard deviation of 0.55 meV, which is four spacings of the lower half of the modes. The modes have Bose–Einstein statistics, and the structure is frozen at every temperature. Anharmonicity, the long free paths of sound waves, any electrons' heat and a film's interfaces are left out.", "known_error": "It usually reads low, and it failed its check on changes. For about 35 chalcogenide glasses and films at room temperature, it gave a median of about 0.75 of the measured value, and 0.6 to 1.15 for eight in ten. Most bulk selenides read about 0.7, as did Ge₂Sb₂Te₅, the best-measured film, while one laboratory's films and two Te-rich glasses mostly read high. It followed the changes among bulk Ge–Ga–Se glasses, but among like tellurides it did worse than assuming none. Other temperatures are unchecked, and many such glasses soften or crystallise below 600 K.", "at_300_k_w_per_m_k": 0.167, "along_x_y_and_z_at_300_k_w_per_m_k": [0.159, 0.179, 0.162], "by_temperature_w_per_m_k": {"100 K": 0.138, "150 K": 0.151, "200 K": 0.159, "250 K": 0.164, "300 K": 0.167, "400 K": 0.17, "500 K": 0.172, "600 K": 0.173}}, "dielectric_response": {"method": "Perturbation theory in r²SCAN+rVV10 by our DFT code, on one shifted k-point, with the ions' part from the harmonic modes at Γ. One soft mode can dominate that part in a cell.", "known_error": "These weren't checked against measurements, and defect levels in a quenched cell's gap can inflate them. In 99 chalcogenide cells the electronic constant was a median 6% above that of a method in VASP, and the static one 9%.", "electronic_dielectric_constant": 6.39, "static_dielectric_constant": 7.99, "mean_born_charges_e": {"As": -0.09, "Se": -1.29, "Si": 1.84}}, "run_times": ["r²SCAN+rVV10 relaxation, perturbation theory with a field and Allen–Feldman sums in our DFT code (100 atoms): 728 s on 16 vCPUs (AMD EPYC)."]}